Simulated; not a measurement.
{"formula": "SrCaCdAsP", "space_group": "Cmc2_1", "property": "spin–orbit splittings at the band edges", "method": {"name": "r²SCAN with spin–orbit coupling", "program": "dft", "known_error": "In our tests on 11 semiconductors with no atom heavier than tellurium, r²SCAN's split-off energies were typically 5% under the measured ones (in Carrier and Wei, arXiv:cond-mat/0403409), while its gaps are usually too narrow, and its spin splittings have had only one test against measurement (Sakano et al., arXiv:1205.3005)."}, "notes": ["The bands, and so the gap, were made self-consistent with spin–orbit coupling, with no atom moved.", "Coordinates of k are in the reciprocal axes of the conventional cell.", "The remaining notes are on the crystal's structure and ground state.", "The gap in r²SCAN+rVV10 is typically 20 to 30% too narrow, by our tests."], "structure": {"cell": {"a": 4.319, "b": 17.056, "c": 6.889}, "sites": [["Sr", "4a", 0, 0.1953, 0], ["Ca", "4a", 0, 0.0265, 0.3056], ["Cd", "4a", 0, 0.4032, 0.1415], ["As", "4a", 0, 0.1739, 0.5233], ["P", "4a", 0, 0.4427, 0.5174]], "relaxed_in": "r²SCAN+rVV10", "starting_structure": "a calculated one from the Open Quantum Materials Database"}, "values": {"r²SCAN_gap_without_the_coupling_eV": 1.27, "r²SCAN_gap_with_the_coupling_eV": 1.22, "valence_top_at": "near k = (0.01, 0.02, 0)", "conduction_bottom_at": "zone-boundary point k = (0, 1, 0)", "valence_spin_splitting_meV": 12, "valence_spin_splitting_coefficient_α_eV_Å": 0.58, "conduction_spin_splitting_meV": 0, "conduction_spin_splitting_coefficient_α_eV_Å": "under 0.05"}, "ground_state": {"method": "r²SCAN+rVV10", "program": "dft", "energy_above_hull_meV_per_atom": 1, "magnetic_order": "none"}, "notes_on_the_results": {"notes": ["Without the coupling, neither edge is a threefold level that lies clear of the other bands, so no split-off energy is given.", "Spins at the valence edge: the band's two branches lie 12 meV apart. The edge lies 0.013 Å⁻¹ from Γ, where time reversal makes them meet, and 3.1 meV higher than the band there. Near Γ they part by 2αk, with a linear coefficient α of 0.58 eV Å along [1 0 0] and next to nothing across it. The edge's offset is partly in a direction with less splitting, and parts the levels only as 0.010 Å⁻¹ would at the largest α. The spins keep mostly to one axis, along [0 1 0]. Their component along it makes up 100% of their squared length, with each direction of k weighted by its splitting squared. Rashba's pattern makes up 49% of the spins' squared length, with the same weights.", "Spins at the conduction edge: the band's two branches lie within 1 meV of each other. Near the zone-boundary point k = (0, 1, 0) they have no splitting that is linear in k, or one with a coefficient under 0.05 eV Å. The fit gives about 0.014, which is too small to be resolved here."]}, "run_times": {"this_property": ["r²SCAN single point, 2 runs (10 atoms): 10 s (48 k-points) and 14 s (162 k-points) on 4 vCPUs (AMD EPYC).", "r²SCAN single point with band energies, 2 runs (10 atoms, 48 k-points): 10 s (bands at 9 k-points) and 21 s (bands at 62 k-points) on 4 vCPUs (AMD EPYC).", "r²SCAN+SOC single point with band energies (10 atoms, 48 k-points, with a search for the band edges over many further k-points): 47 s on 16 vCPUs (AMD EPYC).", "Together these used 16 vCPU-minutes."]}}